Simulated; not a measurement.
{"formula": "LaFeC2", "space_group": "Amm2", "property": "relaxed structure and formation energy", "method": {"name": "r²SCAN", "program": "dft", "known_error": "On magnetic metals in our tests, it missed measured formation enthalpies by 0.08 eV per atom and volumes by 2% on average. Its competing phases and elements may have used any of our builds. Put on one zero, their energies agreed within 0.13 meV per atom in nine of ten, but about one magnetic run in fifty ended in another state."}, "notes": ["A learned potential took the relaxation's first steps, and DFT finished it. No distortion of lower symmetry was looked for, except any that an order of spins or orbitals brings, so the crystal may be unstable against one.", "The hull is built from a list of measured and predicted phases of these elements, in the same method. Most of those were relaxed by a learned potential and then loosely by DFT, which in a few left the potential's cell as it was.", "In our tests the cohesive energies of 22 transition metals missed by 0.4 eV per atom on average, and a compound carries its elements' errors in proportion.", "The formation energy is relative to double hcp La, ferromagnetic bcc Fe and graphite.", "r²SCAN puts the magnetic metals Cr, Fe and Co too low in energy beside many of their compounds, so one that has been made can seem unstable, most of all where that element is among its competing phases. In our tests, the formation energies of CoSb, Co₂P, Zr₂Co, HfCo₂, FeGe, FeSi and Cr₃Si lay about 0.1 to 0.2 eV per atom above measured ones, but those of Pt's alloys with Cr or Fe (CrPt₃, FePt, FePt₃ and Fe₃Pt) lay about as far below.", "A non-collinear magnetic order, of which none was calculated, may be lower.", "r²SCAN can give a metal moments that are too large, or that the real one lacks, and can choose the wrong order."], "caution": "Some of these results are doubtful; see the notes after them.", "values": {"formation_energy_eV_per_atom": -0.214, "energy_above_hull_meV_per_atom": 29, "cohesive_energy_eV_per_atom": 6.17, "band_gap_eV": 0.0, "states_at_fermi_level_per_eV_per_atom": 0.019, "unenhanced_sommerfeld_coefficient_mJ_per_K2_per_mol_of_atoms": 0.04, "density_g_per_cm3": 6.37, "volume_Å3_per_atom": 14.26, "magnetic_order": "antiferromagnetic", "kind_of_order_is_decided_in_this_method": true, "net_moment_μB_per_formula_unit": 0.0, "dimensions_of_bonding": 3, "is_polar": true, "nearest_neighbours_Å": {"C–C": 1.4, "Fe–C": 1.96, "La–C": 2.77}, "neighbours": {"La": "8 C (4 at 2.77 and 4 at 2.92 Å), 6 Fe (4 at 3.14 and 2 at 3.20 Å) and 4 La at 3.78 Å", "Fe": "4 C (2 at 1.96 and 2 at 1.99 Å) and 6 La (4 at 3.14 and 2 at 3.20 Å)", "C": "1 C at 1.40 Å, 2 Fe at 1.96 and 1.99 Å and 4 La (2 at 2.77 and 2 at 2.92 Å)"}, "shortest_distances_of_other_pairs_Å": {"Fe–Fe": 3.78}, "lowest_mixture_of_other_formulas": [{"formula": "LaC2", "space_group": "C2/c", "share_of_atoms": 0.75, "formation_energy_eV_per_atom": -0.324, "structure_is_from": "Alexandria"}, {"formula": "Fe", "share_of_atoms": 0.25}], "energy_above_that_mixture_meV_per_atom": 29}, "structure": {"cell": {"a": 4.134, "b": 4.587, "c": 6.014}, "sites": [["La", "2a", 0, 0, 0], ["Fe", "2b", 0.5, 0, 0.407], ["C", "4e", 0.5, 0.1524, 0.7171]], "relaxed_in": "r²SCAN", "before_relaxation": {"source": "a calculated one, made by putting other elements into a structure from the Materials Project or the Crystallography Open Database and relaxing it with the learned potential PET-OMat", "space_group": "Amm2", "cell": {"a": 3.981, "b": 4.557, "c": 6.03}, "sites": [["La", "2a", 0, 0, 0], ["Fe", "2b", 0.5, 0, 0.3944], ["C", "4e", 0.5, 0.1544, 0.704]]}}, "notes_on_the_results": {"notes": ["The states at the Fermi level are averaged over about 0.1 eV. The mesh of k-points doesn't resolve so few, so they and the Sommerfeld coefficient are only rough.", "Through its 8 C, La shares faces with 2 La, edges with 4 La and 8 Fe, and corners with 8 La. Through its 4 C, Fe shares edges with 8 La, and corners with 4 Fe (Fe–C–Fe 146°).", "The LaC₂ in the mixture lies 2 meV per atom below a measured form, which is in space group I4/mmm (COD 4124622).", "Another structure of this formula, one built by analogy with a form of LaCoC₂, in space group Cc, lies 12 meV per atom above the crystal.", "The relaxed crystal is itself among the listed phases, one built by analogy.", "In its magnetic order, a distortion strains the crystal by up to 0.8% and shifts atoms by up to 0.03 Å, which is averaged out in the structure that is given.", "Any gap is under 0.05 eV, as the valence and conduction bands touch or nearly do."]}, "run_times": {"relaxation_and_ground_state": ["r²SCAN single point, 16 runs: from 9 s (4 atoms, 800 k-points, light settings) to 18 s (8 atoms, 336 k-points, spin-polarised, light settings) on 4 vCPUs (Intel Xeon), summing to 3.7 min.", "r²SCAN single point, 11 runs (spin-polarised): from 7 s (8 atoms, 384 k-points) to 17 s (8 atoms, 792 k-points) on 16 vCPUs, summing to 1.9 min.", "r²SCAN relaxation (4 atoms, 640 k-points, spin-polarised, 7 steps): 28 s on 4 vCPUs (Intel Xeon).", "r²SCAN relaxation, 4 runs (spin-polarised): from 10 s (8 atoms, 168 k-points, 6 steps) to 20 s (4 atoms, 3,600 k-points, 5 steps) on 16 vCPUs (AMD EPYC), summing to 54 s.", "r²SCAN single point with band energies, 4 runs (8 atoms, 384 k-points, spin-polarised): from 10 s (bands at 15 k-points) to 36 s (bands at 322 k-points) on 16 vCPUs, summing to 78 s.", "Together these used 83 vCPU-minutes."]}}